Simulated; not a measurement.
{"formula": "InTe3", "space_group": "Cmcm", "property": "one free layer's structure and bands, and the energy to peel it off the crystal", "method": {"name": "r²SCAN+rVV10", "program": "dft", "known_error": "In our tests its exfoliation energies lay within the wide scatter of measurements for three crystals and 35% under the one measurement for a fourth, and of gapless layers only graphene has been compared, whose work function it put 0.3 eV too low."}, "notes": ["The layer's values leave out spin–orbit coupling.", "The shortest contact between the crystal's layers is Te–Te.", "The layer was relaxed with about 14 Å of vacuum between its images, keeping its symmetry, and wasn't tested for distortions or unstable vibrations. Its cell is converged to about 0.3% by its stress, with any steps made between relaxations in fixed cells.", "The space group and the ground state are the bulk crystal's, as are the sizes of the errors in the later notes, though their warnings about the method hold for the layer too."], "caution": "The crystal's structure or ground state is in some doubt; see the notes after the results.", "structure": {"free_layer": {"layer_group_in_its_standard_setting": "p4/nmm", "cell": {"a": 4.379, "b": 4.379, "gamma": 90.0}, "columns": ["element", "x", "y", "height_Å"], "atoms": [["In", 0.5, 0.5, -1.544], ["In", 0.0, 0.0, 1.544], ["Te", 0.0, 0.0, -4.701], ["Te", 0.5, 0.5, -4.473], ["Te", 0.0, 0.0, -1.358], ["Te", 0.5, 0.5, 1.358], ["Te", 0.0, 0.0, 4.473], ["Te", 0.5, 0.5, 4.701]], "relaxed_in": "r²SCAN+rVV10"}, "bulk_crystal": {"cell": {"a": 4.387, "b": 25.62, "c": 4.371}, "sites": [["In", "4c", 0, 0.1896, 0.25], ["Te", "4c", 0, 0.0746, 0.25], ["Te", "4c", 0, 0.3036, 0.25], ["Te", "4c", 0, 0.4332, 0.25]], "relaxed_in": "r²SCAN+rVV10", "starting_structure": "a calculated one from the Alexandria database"}}, "values": {"exfoliation_energy_meV_per_Å2": 24.8, "exfoliation_energy_meV_per_atom": 60, "layer_band_gap_eV": 0.0, "layer_states_at_fermi_level_per_eV_per_atom": 0.26, "layer_work_function_eV": 4.86, "layer_magnetic_order": "none", "layer_thickness_between_outermost_nuclei_Å": 9.4, "layer_strain_when_freed_percent": {"least": -0.2, "greatest": 0.2}, "layer_spacing_in_the_crystal_Å": 12.81, "shortest_contact_between_layers_Å": 4.06}, "ground_state": {"method": "r²SCAN+rVV10", "program": "dft", "energy_above_hull_meV_per_atom": 79, "magnetic_order": "none"}, "notes_on_the_results": {"notes": ["The remaining notes are on the crystal's structure and ground state.", "The crystal's relaxation moved far from the starting structure.", "The crystal's relaxation began in space group P2_1/m with 8 atoms in the primitive cell, and ended within 0.03 Å of the higher symmetry of space group Cmcm."]}, "run_times": {"this_property": ["r²SCAN+rVV10 single point, 4 runs (8 atoms): from 11 s (169 k-points, cell with vacuum) to 39 s (1,014 k-points) on 16 vCPUs (AMD EPYC), summing to 94 s.", "r²SCAN+rVV10 single point (8 atoms, 169 k-points, cell with vacuum): 19 s on 4 vCPUs (AMD EPYC).", "r²SCAN+rVV10 relaxation in a fixed cell, 2 runs (8 atoms, 169 k-points, cell with vacuum, 4 steps): 11 s each on 16 vCPUs (AMD EPYC).", "r²SCAN+rVV10 single point with band energies (8 atoms, 169 k-points, bands at 75 k-points, cell with vacuum): 14 s on 16 vCPUs (AMD EPYC).", "Together these used 36 vCPU-minutes."]}}